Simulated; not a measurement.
{"formula": "CdV2O6", "space_group": "C2/m", "property": "point defect", "of": {"defect": "Mo on V's site"}, "method": {"name": "HSE06 supercell at one k-point, with the atoms held where r²SCAN left them after a search in PBEsol, and corrected for its size", "program": "VASP 6.6.1, with our DFT code for the band gap and the permittivities, and pydefect 0.10.1 for the correction"}, "notes": ["Charges from +1 to −1 were calculated, in a supercell of 72 atoms whose images lie 9.9 Å apart. There, at one mean-value k-point, away from Γ, VASP relaxed ten defect structures with PBEsol, and then, with r²SCAN, the best at each charge that the defect held. A relaxation stops, often at its first step in the second functional, once it is predicted to gain under 4 meV more in the first or 8 meV in the second, and that gain is counted. One that runs out of steps may have up to 50 meV left. The size correction (after Kumagai and Oba) uses a static permittivity of 9 to 27 by axis.", "Only the nearest neighbours are listed, so longer bonds may be left out.", "In such a compound of V, HSE06's gap may be too wide as well as too narrow, and the levels' depths err with it.", "The remaining notes are on the crystal's structure and ground state.", "In our tests on thirteen oxides of pentavalent V, the gap in r²SCAN was from 13% narrower than the measured one to 30% wider, and more often wider."], "caution": "Some of these results are doubtful; see the notes after them.", "values": {"host_band_gap_eV": 3.69, "stable_charges": [1, 0], "further_charges_may_be_stable": true, "transition_levels": [{"charges": "+1/0", "above_valence_band_eV": 2.73, "below_conduction_band_eV": 0.96}]}, "structure": {"cell": {"a": 9.403, "b": 3.538, "c": 6.979, "beta": 112.48}, "sites": [["Cd", "2a", 0, 0, 0], ["V", "4i", 0.1863, 0, 0.6398], ["O", "4i", 0.0298, 0, 0.6976], ["O", "4i", 0.3051, 0, 0.4361], ["O", "4i", 0.3338, 0, 0.8706]], "relaxed_in": "r²SCAN", "starting_structure": "a measured one from the Crystallography Open Database"}, "ground_state": {"method": "r²SCAN", "program": "our DFT code", "energy_above_hull_meV_per_atom": 0, "magnetic_order": "none"}, "notes_on_the_results": {"notes": ["VASP then ran HSE06 on three of the defect's structures and on the perfect cell, with the atoms held. Those are the states that were stable in r²SCAN or might become so, with any other spin that lay lowest in PBEsol but that neither of the two could hold, and the hybrid hasn't tested any other charge. The valence-band top is the perfect cell's highest level, moved by r²SCAN's step from its k-point to the true top, and the gap of 3.7 eV is HSE06's by our DFT code.", "As the Fermi level rises through the gap, the defect's charge goes from +1 to 0. (+1/0) lies 2.73 eV above the valence-band top and 0.96 eV below the conduction-band bottom. No negative state was found to be stable in the gap.", "Counting from the valence-band top, the study from r²SCAN's energies, in the same gap, has (+1/0) at 2.91 eV.", "At a charge of +1, it has 4 O at 1.73 to 1.87 Å, where V had 4 O at 1.67 to 1.86 Å. At a charge of 0, with one unpaired electron and 75% of the atoms' spin on one V, it has 5 O at 1.74 to 2.06 Å, where V had 4 O at 1.67 to 1.86 Å.", "At a charge of 0, HSE06 leaves a force of 1.6 eV/Å, net of any in the perfect cell, on an atom, so that state might gain up to some tenths of an eV by relaxing.", "Where Mo has a partly filled d or f shell, its levels are less sure, since its structures and spins come from semilocal functionals, and a hybrid too can misplace such a shell. At a charge of −1 the extra electrons spread widely from each of the search's usual starting structures that settled in PBEsol, whose conduction band lies too low. So four distorted starting structures were relaxed again at a k-point where that band lies 0.07 eV higher. None gave a settled structure with those electrons localised in the gap. A DX centre isn't ruled out.", "Another form of this crystal is 1 meV per atom lower, so this one may be unstable to a distortion that this supercell can't hold."], "on_the_method": {"known_error": "Twenty donors' levels were 0.13 eV from measured ones on average, but the eight deeper than 0.1 eV were 0.3 off and the worst 1.2."}}, "run_times": {"this_property": ["Our DFT code, r²SCAN single point (9 atoms, 100 k-points): 6 s on 4 vCPUs (Intel Xeon 6975P-C).", "Our DFT code, HSE06 single point with band energies (9 atoms, 100 k-points, bands at 6 k-points): 36 s on 16 vCPUs (AMD EPYC).", "Our DFT code, r²SCAN single point with band energies (9 atoms, 225 k-points, bands at 4 k-points): 15 s on 4 vCPUs (Intel Xeon Platinum 8259CL).", "Our DFT code, r²SCAN DFPT Γ-point phonons, permittivity and Born charges with their ground state (9 atoms, 144 k-points, further k-points of its own for the field's response): 14 s on 16 vCPUs (AMD EPYC).", "pydefect, finite-size charge corrections, 19 runs: 2 to 4 s each on 4 vCPUs (AMD EPYC), summing to 47 s.", "Its runs, timed or not, include those on the perfect crystal, and the semilocal search for the defect's structures."]}}